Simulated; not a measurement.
{"formula": "Ra2NiTe3O12", "space_group": "R-3m", "property": "band gap", "method": {"name": "HSE06, without phonons or spin–orbit coupling, but for the values that name the coupling", "program": "dft", "known_error": "In our tests on 44 magnetic insulators of 3d metals, HSE06 missed the measured gap, mostly an edge of absorption, by 0.7 eV on average, and was usually too wide."}, "notes": ["Whether the gap is direct is judged in the zone of the magnetic cell, which is twice as large as the crystal's primitive cell and folds its bands.", "Excitations within a partly filled d shell can absorb light far below this gap.", "That is with the moments along c, and is only an estimate, since a magnet's band edges may be other states in the two methods.", "The remaining notes are on the crystal's structure and ground state.", "Nearly all the compounds of Ra from which the hull is built are copies of like elements' compounds, so a missing competing phase is likelier than usual.", "r²SCAN+U can choose the wrong magnetic order, or give one to a crystal that really has none."], "caution": "The crystal's structure or ground state is in some doubt; see the notes after the results.", "structure": {"cell": {"a": 7.281, "c": 17.09}, "sites": [["Ra", "6c", 0, 0, 0.3655], ["Ni", "3a", 0, 0, 0], ["Te", "9d", 0.5, 0, 0.5], ["O", "18h", 0.1325, 0.8675, 0.1888], ["O", "18h", 0.1405, 0.8595, 0.9402]], "relaxed_in": "r²SCAN+U (U = 2.4 eV on Ni)", "starting_structure": "a guess, made by putting other elements into another crystal's structure, with its cell estimated from like compounds, by learned potentials and a fit to DFT's volumes"}, "values": {"band_gap_eV": 2.82, "gap_type": "direct", "least_direct_gap_eV": 2.82, "band_gap_with_spin_orbit_eV": 2.82, "sizes_of_the_largest_moments_within_atomic_spheres_μB": {"Ni": 1.73}}, "ground_state": {"method": "r²SCAN+U", "program": "dft", "energy_above_hull_meV_per_atom": 17, "band_gap_eV": 1.9, "band_gap_with_spin_orbit_eV": 1.9, "magnetic_order": "antiferromagnetic", "kind_of_order_is_decided_in_this_method": false}, "notes_on_the_results": {"notes": ["Spin–orbit coupling doesn't change the gap in r²SCAN+U on this structure, and so is taken not to change HSE06's.", "The remaining notes are on the crystal's structure and ground state.", "The magnetic order is undecided, since the lowest states are too close to rank with confidence. The spins lie 7.1 Å or more apart and hardly couple, so they would be paramagnetic at all but the lowest temperatures.", "The gap depends on the order: in r²SCAN+U and on the same k-points, another state, with a net moment of 2.0 μB per formula unit, has a gap that is 0.10 eV narrower."]}, "run_times": {"this_property": ["HSE06 single point (36 atoms, 9 k-points, spin-polarised): 33 s on 32 vCPUs (Intel Xeon)."]}}